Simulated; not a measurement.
{"formula": "Cu3InTiSe4", "space_group": "P2_1/m", "property": "electric field gradients and quadrupole couplings", "method": {"name": "r²SCAN", "program": "dft", "known_error": "In our tests on 74 crystals, 83 quadrupole couplings of various elements lay typically 10% from the measured ones, and within 25% four times in five, though small ones can be far off."}, "notes": ["The gradients are for atoms at rest. Vzz is the tensor's principal value of largest size. A coupling is the size of eQVzz/h, for the isotope's tabulated quadrupole moment Q (Stone, IAEA, INDC(NDS)-0833, 2021). A site's number counts its element's sites in the structure's order.", "Spin–orbit coupling is left out, which can move the gradients at and beside In. In our tests it moved some heavy elements' by next to nothing, and Bi's in Bi₂Se₃ by over half.", "The remaining notes are on the crystal's structure and ground state.", "r²SCAN puts Cu's and Ag's filled d levels too high, so such a compound's gap is typically 0.6 to 1.1 eV too narrow, and can close."], "caution": "The crystal's structure or ground state is in some doubt; see the notes after the results.", "values": {"sites": {"Cu1": {"Vzz_1e21_V_per_m2": 2.71, "asymmetry": 0.67, "Vzz_axis": "towards a neighbouring Se", "isotope": "63Cu", "quadrupole_coupling_size_MHz": 14.4, "highest_NQR_line_MHz": 7.74}, "Cu2": {"Vzz_1e21_V_per_m2": 2.19, "asymmetry": 0.48, "Vzz_axis": "at 66° to its shortest bond (to Se)", "isotope": "63Cu", "quadrupole_coupling_size_MHz": 11.6, "highest_NQR_line_MHz": 6.04}, "In": {"Vzz_1e21_V_per_m2": -4.55, "asymmetry": 0.38, "isotope": "115In", "quadrupole_coupling_size_MHz": 84.9, "highest_NQR_line_MHz": 14.0}, "Ti": {"Vzz_1e21_V_per_m2": -1.11, "asymmetry": 0.06, "isotope": "49Ti", "quadrupole_coupling_size_MHz": 6.62, "highest_NQR_line_MHz": 1.42}, "Se1": {"Vzz_1e21_V_per_m2": 9.21, "asymmetry": 0.06}, "Se2": {"Vzz_1e21_V_per_m2": -9.09, "asymmetry": 0.44}, "Se3": {"Vzz_1e21_V_per_m2": -9.5, "asymmetry": 0.13}}}, "structure": {"cell": {"a": 5.744, "b": 7.668, "c": 9.911, "beta": 108.41}, "sites": [["Cu", "2e", 0.1417, 0.25, 0.2961], ["Cu", "4f", 0.2781, 0.01, 0.4969], ["In", "2e", 0.0981, 0.25, 0.8882], ["Ti", "2e", 0.6359, 0.25, 0.2829], ["Se", "2e", 0.7827, 0.25, 0.0868], ["Se", "2e", 0.9807, 0.25, 0.507], ["Se", "4f", 0.3894, 0.5075, 0.2786]], "relaxed_in": "r²SCAN", "starting_structure": "a calculated one from the Open Quantum Materials Database"}, "ground_state": {"method": "r²SCAN", "program": "dft", "energy_above_hull_meV_per_atom": 105, "magnetic_order": "none"}, "notes_on_the_results": {"notes": ["By Löwdin's projections, Cu1's d orbitals hold 9.77 electrons, and dxy + dx²−y² − (dxz + dyz)/2 − dz² is +0.02, with z along the axis of Vzz; Cu2's d orbitals hold 9.80 electrons, and dxy + dx²−y² − (dxz + dyz)/2 − dz² is 0.00, with z along the axis of Vzz. These counts move charge from anions to cations, so they compare only between sites with like neighbours, and to about 0.03 electron. A positive imbalance makes Vzz more positive, but uneven p orbitals, which aren't counted, often outweigh it.", "The remaining notes are on the crystal's structure and ground state.", "The crystal's relaxation moved far from the starting structure."]}, "run_times": {"this_property": ["r²SCAN single point with electric field gradients (18 atoms, 90 k-points): 29 s on 16 vCPUs (Intel Xeon).", "r²SCAN single point (18 atoms, 90 k-points): 14 s on 16 vCPUs (AMD EPYC).", "Together these used 11 vCPU-minutes."]}}